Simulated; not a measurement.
{"formula": "Cs4CaMn3Cl12", "space_group": "Im-3m", "property": "magnetic ground state among collinear orders", "method": {"name": "r²SCAN+U+rVV10 (U = 1.7 eV on Mn)", "program": "dft", "known_error": "On oxides and halides with a U in our tests, it told rightly whether a magnet has a net moment or is an antiferromagnet in 158 of 184, missed measured ordered moments by 0.3 μB on average, and gave an order to 10 of 11 that really have none. Its competing phases and elements may have used any of our builds. Put on one zero, their energies agreed within 0.13 meV per atom in nine of ten, but about one magnetic run in fifty ended in another state."}, "notes": ["The moments are spins alone, and a site's is that within a sphere whose radius is about 0.4 of its atom's shortest bond.", "In our tests on five chlorides and bromides, the gap in r²SCAN with a U was up to 1.5 eV too narrow."], "caution": "Some of these results are doubtful; see the notes after them.", "structure": {"cell": {"a": 10.316}, "sites": [["Cs", "8c", 0.25, 0.25, 0.25], ["Ca", "2a", 0, 0, 0], ["Mn", "6b", 0, 0.5, 0.5], ["Cl", "12d", 0.25, 0, 0.5], ["Cl", "12e", 0.2589, 0, 0]], "relaxed_in": "r²SCAN+U+rVV10 (U = 1.7 eV on Mn)", "starting_structure": "a calculated one from the Alexandria database"}, "values": {"magnetic_order": "antiferromagnetic", "kind_of_order_is_decided_in_this_method": true, "net_moment_μB_per_formula_unit": 0.0, "site_moments_μB": {"Mn": [4.46, -4.46]}, "list_of_orders": [{"order": "the ground state's order (spins opposed in all of the Mn–Mn pairs at 5.16 Å)", "energy_meV_per_magnetic_atom": -23}, {"order": "spins opposed in 2/3 of the Mn–Mn pairs at 5.16 Å", "energy_meV_per_magnetic_atom": -15.8}, {"order": "spins opposed in 1/3 of the Mn–Mn pairs at 5.16 Å", "energy_meV_per_magnetic_atom": -8.3}, {"order": "parallel spins", "energy_meV_per_magnetic_atom": 0}]}, "ground_state": {"method": "r²SCAN+U+rVV10", "program": "dft", "energy_above_hull_meV_per_atom": 4}, "notes_on_the_results": {"notes": ["By their coarse meshes of k-points, the list's energies can be several meV off.", "Spins are opposed in all of the Mn–Mn pairs at 5.16 Å and in none at 7.29 Å. The spins form alternating (111) layers, 3.0 Å apart. The pairs that Cl bridges at over 140° are Mn–Cl–Mn at 5.16 Å (180°), all opposed.", "This is the lowest state found from four collinear starts. The list's distances and energies, per Mn, are from rougher runs with fewer k-points, on the structure relaxed from parallel spins. With the full k-points, and relaxed only where that promised a gain, this state lies 23 meV per Mn below parallel spins. Relaxing this order promised next to no gain, so its structure is the one to which the parallel start relaxed."]}}